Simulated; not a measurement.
{"formula": "CaNi2In3", "space_group": "Cmcm", "property": "optical response and colour of a metal", "method": {"name": "r²SCAN", "program": "dft", "known_error": "In our tests on 21 metals, its reflectance near 633 nm missed the measured one by 4 percentage points in the median, but by 19 to 28 in copper, TiN and AuAl₂, and in an earlier test by 38 in VN."}, "notes": ["The spectrum is that of independent particles, without local fields or spin–orbit coupling. The free electrons' damping isn't calculated, but taken as 0.1 eV. The transitions between bands are smeared by 0.1 eV, and their lifetimes, which would smooth peaks and dips, are left out.", "A reflectance is a flat surface's at normal incidence, and the colour is that of its mirror reflection in daylight. They and ε are means over polarisations. The film is free-standing and has that mean ε, and the sunlight is AM1.5G. The sphere is far smaller than the wavelength, and a value for a range is a mean over photon energy. The dip is the lowest clear local minimum from 390 to 750 nm, and its place is only rough.", "The lowest plasmon is taken as the first energy at which ε₁ rises through zero with an ε₂ under 2, or under 5 if that zero is sharp. The strongest peak of energy loss can lie far higher. Over 8 eV ε₁ often grazes zero, so the plasmon can be many eV wide, and another zero could have counted. Its energy hasn't been tested against measurement."], "caution": "The crystal's structure or ground state is in some doubt; see the notes after the results.", "values": {"unscreened_plasma_energy_of_free_electrons_eV": 4.09, "least_unscreened_plasma_energy_over_polarisations_eV": 3.08, "polarisation_of_plasmon_and_onset": "along a", "lowest_plasmon_eV": 12.1, "interband_onset_eV": null, "reflectance_percent": {"450 nm": 52, "550 nm": 50, "633 nm": 52, "650 nm": 52}, "permittivity_at_633_nm": {"ε1": -0.31, "ε2": 17}, "dip_in_reflectance": {"wavelength_nm": 500, "reflectance_percent": 49}, "interband_ε2": {"0.5 eV": 62, "0.75 eV": 41, "1 eV": 24, "1.25 eV": 21, "1.5 eV": 22, "2 eV": 17, "3 eV": 17, "5 eV": 7.0}, "plasmonic_quality_−ε1/ε2_at_633_nm": 0.02, "colour_CIELAB": {"L*": 76, "a*": 3, "b*": -1, "C*": 3}, "sunlight_absorbed_by_an_opaque_piece_percent": 42, "daylight_through_a_10_nm_film_percent": 27, "width_of_hyperbolic_range_eV": 0.0, "absorption_of_a_small_sphere_in_water_um2_per_um3": {"400 to 700 nm": 15, "700 to 1350 nm": 6.2}, "mean_interband_ε2_from_800_to_2500_nm": 32}, "structure": {"cell": {"a": 9.753, "b": 8.64, "c": 5.6}, "sites": [["Ca", "4c", 0, 0.117, 0.25], ["Ni", "8e", 0.274, 0, 0], ["In", "4c", 0, 0.488, 0.25], ["In", "8g", 0.1777, 0.7717, 0.25]], "relaxed_in": "r²SCAN", "starting_structure": "a guess, made by putting other elements into a known structure and scaling its cell"}, "ground_state": {"method": "r²SCAN", "program": "dft", "energy_above_hull_meV_per_atom": 79, "magnetic_order": "none"}, "notes_on_the_results": {"notes": ["The free electrons' plasma energy is 4.09 eV (4.5 along a, 4.5 along b and 3.1 along c). The plasmon is given for light polarised along a, where the crystal conducts best. With the transitions between bands, the lowest plasmon lies at 12.10 eV, where that polarisation's ε₁ rises through zero and ε₂, with the free electrons' part, is 0.55.", "For light polarised along a, the ε₂ of the transitions between bands is already over 1 at 0.3 eV, the lowest energy that is looked at, so no onset is given. A clear window, in which it stays under 1 just above the plasmon, is looked for only where the plasmon lies under 5 eV.", "At 633 nm, by axis, ε is −6.1 + 19i along a, 0.24 + 15i along b and 5.0 + 18i along c. Depending on the polarisation, it reflects 60% along a, 49% along b and 48% along c, a contrast of 12 points.", "The absorption of a small sphere of it in water has no strong, clear peak between 0.5 and 5 eV, but rises to 76 μm² per μm³ by 5 eV. The sphere's plasmon needs ε₁ near −3.5 and a small ε₂.", "From 0.94 eV to 2.80 eV, ε₁ is negative for one polarisation and positive for another, and that is the widest of several such stretches. But to count as hyperbolic it has to be larger in size than ε₂ in both, and no such range is 0.05 eV wide. Within that stretch it comes nearest at 1.20 eV, where ε is −6.2 + 22i along a, −16 + 20i along b and 11 + 23i along c.", "The remaining notes are on the crystal's structure and ground state.", "The crystal's relaxation moved far from the starting structure."]}, "run_times": {"this_property": ["r²SCAN single point with independent-particle optics (12 atoms, 250 k-points, 186 bands, k·p interpolation between the k-points): 3.5 min on 4 vCPUs (AMD EPYC)."]}}